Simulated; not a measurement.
{"formula": "Sc3ZrAl4", "space_group": "Pmma", "property": "relaxed structure and formation energy", "method": {"name": "r²SCAN", "program": "dft", "known_error": "On alloys and other crystals with few anions or none in our tests, it missed measured formation enthalpies by 0.05 eV per atom and volumes by 1.5% on average. Its competing phases and elements may have used any of our builds. Put on one zero, their energies agreed within 0.13 meV per atom in nine of ten, but about one magnetic run in fifty ended in another state."}, "notes": ["A learned potential took the relaxation's first steps, and DFT finished it. No distortion of lower symmetry was looked for, except any that an order of spins or orbitals brings, so the crystal may be unstable against one.", "The hull is built from a list of measured and predicted phases of these elements, in the same method. Most of those were relaxed by a learned potential and then loosely by DFT, which in a few left the potential's cell as it was.", "In our tests the cohesive energies of 22 transition metals missed by 0.4 eV per atom on average, and a compound carries its elements' errors in proportion.", "The states at the Fermi level are averaged over about 0.1 eV.", "A label such as Sc1 counts that element's sites, in the structure's order.", "The formation energy is relative to hcp Sc (ferromagnetic in r²SCAN, unlike the real metal; the moments lower that metal by about 40 meV per Sc atom), ω-Zr (lower in r²SCAN than its usual form) and fcc Al.", "Our list of phases has no other structure of this formula, so none was compared."], "caution": "Some of these results are doubtful; see the notes after them.", "values": {"formation_energy_eV_per_atom": -0.462, "energy_above_hull_meV_per_atom": 33, "cohesive_energy_eV_per_atom": 4.48, "band_gap_eV": 0.0, "states_at_fermi_level_per_eV_per_atom": 0.56, "unenhanced_sommerfeld_coefficient_mJ_per_K2_per_mol_of_atoms": 1.33, "density_g_per_cm3": 3.6, "volume_Å3_per_atom": 19.25, "magnetic_order": "antiferromagnetic", "kind_of_order_is_decided_in_this_method": true, "net_moment_μB_per_formula_unit": 0.0, "dimensions_of_bonding": 3, "is_polar": false, "nearest_neighbours_Å": {"Sc–Al": 2.92, "Zr–Al": 2.99}, "neighbours": {"Sc1": "8 Al (4 at 2.98 and 4 at 2.99 Å), 2 Sc at 3.06 Å and 2 Zr at 3.08 Å [cuboctahedron]", "Sc2": "8 Al (2 at 2.94, 4 at 2.97 and 2 at 3.04 Å) and 4 Sc (2 at 3.06 and 2 at 3.08 Å) [anticuboctahedron]", "Sc3": "8 Al (2 at 2.92, 4 at 2.96 and 2 at 3.06 Å), 2 Zr at 3.07 Å and 2 Sc at 3.08 Å [anticuboctahedron]", "Zr": "8 Al at 2.99 Å and 4 Sc (2 at 3.07 and 2 at 3.08 Å) [cuboctahedron]", "Al1": "6 Sc (2 at 2.96, 2 at 2.97 and 2 at 2.99 Å), 2 Zr at 2.99 Å and 4 Al (2 at 3.02, 1 at 3.07 and 1 at 3.09 Å) [cuboctahedron]", "Al2": "6 Sc at 2.92 to 3.06 Å, 2 Zr at 2.99 Å and 4 Al (2 at 3.02, 1 at 3.07 and 1 at 3.09 Å) [anticuboctahedron]"}, "lowest_mixture_of_other_formulas": [{"formula": "ScAl", "space_group": "Pbam", "share_of_atoms": 0.75, "formation_energy_eV_per_atom": -0.479, "structure_is_from": "OQMD"}, {"formula": "Zr6Al7", "space_group": "R-3m", "share_of_atoms": 0.163, "formation_energy_eV_per_atom": -0.558, "structure_is_by_analogy": true}, {"formula": "Zr4Al3", "space_group": "P6/mmm", "share_of_atoms": 0.087, "formation_energy_eV_per_atom": -0.512, "structure_is_from": "the Materials Project"}], "energy_above_that_mixture_meV_per_atom": 33}, "structure": {"cell": {"a": 9.749, "b": 6.163, "c": 5.126}, "sites": [["Sc", "2a", 0, 0, 0], ["Sc", "2e", 0.25, 0, 0.3604], ["Sc", "2f", 0.25, 0.5, 0.3653], ["Zr", "2b", 0, 0.5, 0], ["Al", "4h", 0, 0.2508, 0.5], ["Al", "4k", 0.25, 0.2494, 0.8494]], "relaxed_in": "r²SCAN", "before_relaxation": {"source": "a calculated one from the Alexandria database", "space_group": "Pmma", "cell": {"a": 9.738, "b": 6.228, "c": 5.094}, "sites": [["Sc", "2a", 0, 0, 0], ["Sc", "2e", 0.25, 0, 0.3734], ["Sc", "2f", 0.25, 0.5, 0.3788], ["Zr", "2b", 0, 0.5, 0], ["Al", "4h", 0, 0.2509, 0.5], ["Al", "4k", 0.25, 0.2488, 0.8634]]}}, "notes_on_the_results": {"notes": ["DFT often gives a metal weak moments that the real one lacks, so this one's may not be real."]}, "run_times": {"relaxation_and_ground_state": ["The learned potential PET-MAD, first guess at the structure, which DFT may not use (16 atoms): 11 s on 4 vCPUs (Intel Xeon).", "r²SCAN single point, 3 runs (16 atoms): from 10 s (108 k-points, light settings) to 25 s (36 k-points, spin-polarised) on 4 vCPUs (AMD EPYC), summing to 46 s.", "r²SCAN single point, 21 runs: from 8 s (16 atoms, 120 k-points, spin-polarised, light settings) to 37 s (32 atoms, 60 k-points, spin-polarised, light settings) on 16 vCPUs (AMD EPYC), summing to 7.0 min.", "r²SCAN relaxation, 3 runs (16 atoms): from 15 s (120 k-points, 6 steps) to 19 s (120 k-points, spin-polarised, 5 steps) on 16 vCPUs (AMD EPYC), summing to 52 s.", "r²SCAN single point with band energies (32 atoms, 144 k-points, bands at 102 k-points, spin-polarised): 70 s on 16 vCPUs (AMD EPYC).", "Together these used 2.5 vCPU-hours."]}}